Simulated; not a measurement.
{"formula": "MnFe3Si4", "space_group": "R3", "property": "surface energy and work function", "of": {"face": "(1 1 -2 0)", "terminations": ["Si, with FeSi at 0.65 Å beneath it as cut", "Si, with MnSi at 0.62 Å beneath it as cut"]}, "method": {"name": "r²SCAN on a slab", "program": "dft", "known_error": "In our r²SCAN tests on four faces of Fe and Ni, work functions were 0.25 to 1.0 eV too low, and Fe's mean surface energy matched measurement; other magnets' are untested."}, "notes": ["The slab was started in the crystal's magnetic order, and no other was tried at the face.", "The surface stress is rough: in our test on one face of a metal, it went from 0.8 to 1.9 N/m with the mesh and the thickness.", "The moments are sizes, for each element's outermost atoms, however deep those lie. Each is within a sphere whose radius is about 0.4 of its atom's shortest bond, so a change in that bond at the face changes the value by that alone.", "The slab's two sides differ, so its energy and stress are their means, and any pair of numbers is in the order of the terminations.", "The slab is bare and stoichiometric. A learned potential (PET-OMat) chose its cut and starting positions, from which r²SCAN relaxed it, with its middle held. A reconstruction may have been missed, and no other thickness was tried.", "The remaining notes are on the crystal's structure and ground state.", "r²SCAN puts the magnetic metals Cr, Fe and Co too low in energy beside many of their compounds, so one that has been made can seem unstable, most of all where that element is among its competing phases.", "r²SCAN can give a metal moments that are too large, or that the real one lacks, and can choose the wrong order."], "structure": {"cell": {"a": 6.284, "c": 7.803}, "sites": [["Mn", "3a", 0, 0, 0], ["Fe", "9b", 0.0187, 0.7545, 0.4806], ["Si", "3a", 0, 0, 0.6993], ["Si", "9b", 0.1018, 0.4007, 0.9157]], "relaxed_in": "r²SCAN", "starting_structure": "a calculated one from the Open Quantum Materials Database", "slab": {"atoms": 32, "thickness_A": 12.6, "surface_cell": {"a": 4.46, "b": 6.34, "gamma": 89.3}}}, "values": {"mean_surface_energy_J_per_m2": 1.98, "work_function_eV": [4.94, 4.94], "mean_tensile_surface_stress_averaged_over_directions_N_per_m": 1.4, "outer_atoms_move_out_from_slab_middle_A": [{"Si": 0.02}, {"Si": 0.04}], "moment_within_spheres_of_topmost_atoms_μB": [{"Fe": 2.28, "Mn": 2.32}, {"Fe": 1.99, "Mn": 2.98}], "their_moment_within_spheres_in_the_crystal_μB": [{"Fe": 1.18, "Mn": 2.23}, {"Fe": 1.18, "Mn": 2.23}]}, "ground_state": {"method": "r²SCAN", "program": "dft", "energy_above_hull_meV_per_atom": 24, "magnetic_order": "ferromagnetic"}, "notes_on_the_results": {"notes": ["The cut breaks 28.3 Fe–Si (2.25 to 2.49 Å), 7.1 Fe–Fe (2.78 Å), 7.1 Mn–Fe (2.71 to 2.72 Å) and 7.1 Mn–Si (2.36 to 2.50 Å) bonds per nm², for the two new faces together.", "Another cut of this face gives 2.09 J/m², as the mean of its two sides."]}, "run_times": {"this_property": ["The learned potential PET-OMat, first guess at the structure, which DFT may not use (8 atoms): 9 s on 4 vCPUs (AMD EPYC).", "The learned potential PET-OMat, screening and relaxations of candidate slabs, 3 runs (at most 96 atoms): from 81 s (1 face) to 3.0 min (13 faces) on 16 vCPUs, summing to 5.8 min.", "r²SCAN relaxation in a fixed cell, 5 runs (spin-polarised, cell with vacuum): from 2.2 min (24 atoms, 81 k-points, 6 steps) to 8.3 min (64 atoms, 25 k-points, 9 steps) on 16 vCPUs (AMD EPYC), summing to 23 min.", "r²SCAN relaxation in a fixed cell (32 atoms, 54 k-points, spin-polarised, cell with vacuum, 6 steps): 10 s on one H100 GPU.", "r²SCAN single point, 3 runs (spin-polarised): from 6 s (8 atoms, 2,457 k-points) to 12 s (32 atoms, 117 k-points, cell with vacuum) on one H100 GPU, summing to 27 s.", "r²SCAN single point, 8 runs (spin-polarised): from 85 s (8 atoms, 2,457 k-points) to 8.7 min (64 atoms, 56 k-points, cell with vacuum) on 16 vCPUs, summing to 33 min.", "Together these used 17 vCPU-hours and 37 s of an H100.", "These runs were for 6 cuts of its faces together."]}}